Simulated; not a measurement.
{"formula": "Cs2Ba3Cu2Sb2S10", "space_group": "C2/m", "property": "point defect", "of": {"defect": "interstitial H"}, "method": {"name": "r²SCAN+rVV10 supercell at one k-point, searched from several starting structures in PBEsol, corrected for its size, and set against HSE06's band edges", "program": "VASP 6.6.1, with our DFT code for the band edges and the permittivity, and pydefect 0.10.1 for the correction"}, "notes": ["Charges from +3 to −1 were calculated, in a supercell of 57 atoms whose images lie 9.9 Å apart. There, at one mean-value k-point, away from Γ, VASP relaxed 18 defect structures with PBEsol, and then, with r²SCAN+rVV10, the best at each charge that the defect held. A relaxation stops, often at its first step in the second functional, once it is predicted to gain under 4 meV more in the first or 8 meV in the second, and that gain is counted. One that runs out of steps may have up to 50 meV left. The size correction (after Kumagai and Oba) uses a static permittivity of 10.0 to 14.6 by axis.", "Only its likeliest places were calculated, so a lower one may have been missed. Only the nearest neighbours are listed, so longer bonds may be left out. HSE06 often makes so wide a gap too narrow, by a few tenths of an eV or, in the widest, by over 2 eV, so levels may lie further from one edge or both than is given, and one just inside the true gap may be missed. The edges' error also passes into the formation energies of charged states, and of those with a shallow or localised carrier.", "The remaining notes are on the crystal's structure and ground state.", "r²SCAN+rVV10 puts Cu's and Ag's filled d levels too high, so such a compound's gap is typically 0.6 to 1.1 eV too narrow, and can close."], "structure": {"cell": {"a": 16.109, "b": 7.41, "c": 9.362, "beta": 116.67}, "sites": [["Cs", "4i", 0.2888, 0, 0.0665], ["Ba", "2a", 0, 0, 0], ["Ba", "4i", 0.1655, 0, 0.5117], ["Cu", "4h", 0, 0.2923, 0.5], ["Sb", "4i", 0.4336, 0, 0.7772], ["S", "4i", 0.3844, 0, 0.4906], ["S", "8j", 0.063, 0.1448, 0.7359], ["S", "8j", 0.1677, 0.2554, 0.2267]], "relaxed_in": "r²SCAN+rVV10", "starting_structure": "a calculated one from the Open Quantum Materials Database"}, "values": {"host_band_gap_eV": 2.41, "stable_charges": [1, -1], "transition_levels": [{"charges": "+1/-1", "above_valence_band_eV": 0.95, "below_conduction_band_eV": 1.46}], "formation_energy_with_fermi_level_at_valence_band_top_eV": {"+1": 0.41, "-1": 2.32}, "formation_energy_with_fermi_level_in_mid_gap_eV": 1.12, "growth_for_these_energies": {"favours_the_defect": "most", "chemical_potentials_from_elements_at_0_K_eV": {"H": -0.71}, "in_equilibrium_with": ["H₂ gas at 1000 K and 1 bar"]}}, "ground_state": {"method": "r²SCAN+rVV10", "program": "our DFT code", "energy_above_hull_meV_per_atom": 0, "magnetic_order": "none"}, "notes_on_the_results": {"notes": ["Aligned by the mean electrostatic potential, HSE06's valence-band top lies 0.61 eV below r²SCAN+rVV10's, and its conduction-band bottom 0.24 eV above r²SCAN+rVV10's, whose gap is 1.57 eV with the supercell's settings. These values leave out spin–orbit coupling, which hardly changes the ground state's gap. Unless it is said below, a deep level stays put while those edges move, so its depth changes by that edge's shift.", "The level (+1/−1) takes more than one electron at once (negative U), and there the charge 0 lies 0.39 eV higher with its hole self-trapped (and its self-interaction taken out).", "At a charge of +1, it has 1 S at 1.36 Å. At a charge of −1, it has 1 S at 1.36 Å.", "The following capture's numbers are only for information, and aren't settled, since one of its two states is never stable. At a charge of 0 the defect can capture an electron from the conduction-band bottom, which frees 1.85 eV. The atoms then move, by 3.9 amu^½ Å in mass-weighted distance, and give 0.34 eV to phonons, so the emission peaks at 1.50 eV. Of that relaxation, 0.15 eV is the correction for the cell's size, mostly for the ions' polarisation beyond it. The motion and its forces are only those within the cell. By the forces that set off that motion, the phonons' mean energy is 35 meV, and so the Huang–Rhys factor is 9.8. That makes the band 0.26 eV wide at half its height in the cold, and 0.33 eV at 300 K. The two states' parabolas cross 1.7 eV up, which is the classical barrier to capture without light. Any error in HSE06's gap passes into these energies. This capture is at the level (0/−1), 0.57 eV above the valence-band top and 1.85 eV below the conduction-band bottom. That isn't among the levels above, since the state at a charge of 0 misses being stable by 0.39 eV where it comes nearest. In that state the hole traps itself. 30% of its orbital is on one Cu, with 28% in all on two S and 11% on another Cu, up to 4.7 Å away. The first Cu's 4 bonds to S, of 2.25 to 2.39 Å, change by between −0.07 and +0.06 Å. Farther out, one H at 5.71 Å moves most, by 0.24 Å inwards.", "H is bonded at −1 as it is at +1, so it isn't a hydride there, and the two electrons are on the host.", "With the Fermi level at the valence-band top, the formation energy is 1.75 eV at a charge of 0. By these runs that charge is never stable.", "H₂ is taken as no richer than at 1000 K and 1 bar, and all else is at 0 K. Steam and hydrogen's other gaseous compounds are counted only as solids at 0 K, so in a crystal that hydrogen reduces easily the true formation energy is higher. With the Fermi level less than 0.09 eV below the conduction-band bottom its energy is below zero, so it would form until it had pushed the Fermi level back."], "on_the_method": {"known_error": "This sort of defect wasn't checked systematically, but donors' levels deeper than 0.1 eV were 0.4 eV from measured ones on average, and anion vacancies' 0.6 eV; formation energies were 0.5 eV off for Schottky and Frenkel pairs, nearly all in halides, and a like calculation of neutral oxygen vacancies was 0.8 eV off."}}, "run_times": {"this_property": ["Our DFT code, r²SCAN single point (19 atoms, 3×3×3 k-mesh): 12 s on 4 vCPUs (AMD EPYC).", "Our DFT code, r²SCAN single point (19 atoms, 100 k-points): 11 s on 16 vCPUs (AMD EPYC).", "Our DFT code, r²SCAN single point with band energies, 3 runs (19 atoms, 3×3×3 k-mesh): from 11 s (bands at 17 k-points) to 16 s (bands at 68 k-points) on 16 vCPUs (AMD EPYC), summing to 41 s.", "Our DFT code, HSE06 single point with band energies (19 atoms, 3×3×3 k-mesh, bands at 3 k-points): 3.1 min on 16 vCPUs (AMD EPYC).", "Our DFT code, r²SCAN single point with band energies (19 atoms, 36 k-points, bands at 4 k-points): 32 s on 4 vCPUs (Intel Xeon).", "Our DFT code, r²SCAN DFPT Γ-point phonons, permittivity and Born charges with their ground state (19 atoms, 36 k-points, further k-points of its own for the field's response): 64 s on 16 vCPUs (AMD EPYC).", "pydefect, finite-size charge corrections, 31 runs: 2 to 5 s each on 4 vCPUs (AMD EPYC), summing to 73 s.", "Its runs, timed or not, include those on the perfect crystal, and any on an element, but not those behind its hull of competing phases."]}}